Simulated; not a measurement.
{"formula": "Co2ZrAl", "space_group": "Fm-3m", "property": "magnetic ground state among collinear orders", "method": {"name": "r²SCAN", "program": "dft", "known_error": "On metals of V to Ni other than oxides and halides in our tests, it told rightly whether a magnet has a net moment or is an antiferromagnet in 82 of 96, made strong magnets' net moments 14% too large on average, and gave moments to 13 of 22 that have no magnetic order."}, "notes": ["The moments are spins alone, and a site's is that within a sphere whose radius is about 0.4 of its atom's shortest bond.", "r²SCAN can give a metal moments that are too large, or that the real one lacks, and can choose the wrong order."], "caution": "Some of these results are doubtful; see the notes after them.", "values": {"magnetic_order": "antiferromagnetic", "kind_of_order_is_decided_in_this_method": true, "net_moment_μB_per_formula_unit": 0.0, "site_moments_μB": {"Co": [1.26, -1.26]}, "list_of_orders": [{"order": "the ground state's order (spins opposed in 1/3 of the Co–Co pairs at 3.02 Å)", "energy_meV_per_magnetic_atom": -37}, {"order": "parallel spins (0.8 μB on Co)", "energy_meV_per_magnetic_atom": 0}, {"order": "spins opposed in half of the Co–Co pairs at 3.02 Å", "energy_meV_per_magnetic_atom": 47}, {"order": "spins opposed in 2/3 of the Co–Co pairs at 3.02 Å", "energy_meV_per_magnetic_atom": 71}, {"order": "spins opposed in all of the Co–Co pairs at 3.02 Å (0.8 μB on Co)", "energy_meV_per_magnetic_atom": 159}]}, "measured": ["The measured magnetic order is ferromagnetic (quoted by Gonçalves et al., arXiv:1612.07071, 2016).", "A real order can be non-collinear, or repeat over a longer distance than any of the few arrangements that are calculated.", "Measured: saturation moment per atom 0.1975 μB.", "Measured: saturation moment per atom 0.15 μB (L2_1)."], "structure": {"cell": {"a": 6.08}, "sites": [["Co", "8c", 0.25, 0.25, 0.25], ["Zr", "4a", 0, 0, 0], ["Al", "4b", 0.5, 0.5, 0.5]], "relaxed_in": "r²SCAN", "starting_structure": "a calculated one from the Materials Project"}, "ground_state": {"method": "r²SCAN", "program": "dft", "energy_above_hull_meV_per_atom": 0}, "notes_on_the_results": {"notes": ["By their coarse meshes of k-points, the list's energies can be several meV off.", "Spins are opposed in 1/3 of the Co–Co pairs at 3.04 Å and in 2/3 at 4.30 Å. The spins form alternating (100) layers, 3.0 Å apart.", "This is the lowest state found from seven collinear starts. The list's distances and energies, per Co, are from rougher runs with fewer k-points, on the structure relaxed from parallel spins. With the two compared states relaxed and with the full k-points, this state lies 52 meV per Co below parallel spins. The list leaves out the state without moments, which lies at +171.", "In its magnetic order, a distortion strains the crystal by up to 2.1%, which is averaged out in the structure that is given."]}}